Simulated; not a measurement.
{"material": "amorphous SiO₂/largely crystalline HfO₂ with an oxide layer of 75% Ga and 25% W", "family": "dipole layers between amorphous silica and largely crystalline hafnia", "design": {"dopant": "W", "codopant": "Ga", "share": 75}, "added_cations_1e14_per_cm2": {"Ga": 5.44, "W": 1.81}, "method": "Learned potentials made this structure. NEP89 quenched the two films, and PET-MAD relaxed them, and then, with every mass set to 25 u, melted the middle of the stack at 5000 K, held it at 3200 K for 4.5 ps, cooled it to 1400 K in 9 ps and then to 100 K, and relaxed it. r²SCAN at 500 eV (PAW, Γ point, dipole correction) then relaxed it for up to 12 steps, towards 0.12 eV/Å. Atoms tagged 0 stayed where the potentials put them, and those tagged 2 moved as one body. The undoped stacks' and crystalline oxides' values were calculated beforehand in the DFT code, with the same PAW files. A threshold shift is the vacuum step of a blank, which is the same stack with a layer of HfO₂, less this stack's.", "check_against_measurements": "This method missed its check: for six elements, differences between mean shifts were 0.32 V off, where 0.25 was allowed and predicting no change gives 0.44. That supports a large change's direction, and not its size. The other quantities are unchecked. No measured shift was compared for Ga. No measured shift was compared for W.", "limits": "There is no silicon channel, gate metal or fixed charge, and the layer was put at the interface by hand. The potentials have no explicit long-range electrostatics. PET-MAD's energies favour large dipoles more than r²SCAN's do, so it probably exaggerates differences between layers. The slab's free faces can set its gap. The melt's height is fixed by an assumed volume for each oxide, which the added thickness mostly repeats.", "note": "This is one small glass. Its step scatters from glass to glass by 0.6 to 1.2 V, depending on the layer, so only the mean of many is a prediction. A state's shares are as the DFT code divides it among the atoms, and another division would give other shares.", "zero_of_the_shifts": "The blank only adds HfO₂ to HfO₂, which should shift nothing, yet its vacuum step lies 0.26 ± 0.05 V from that of the stack with no layer, for an unknown cause. So the zero of these shifts is unsure by about that much, and those from the blank were mostly more negative than the measured ones.", "threshold_shift_of_all_cells_V": {"mean": 0.185, "standard_error": 0.071, "cells": 127, "mean_from_the_stack_with_no_layer": 0.453}, "r2SCAN": {"vacuum_step_hafnia_less_silica_eV": -2.417, "slab_gap_eV": 3.183, "highest_filled_state_shares": {"O": 0.94, "Si": 0.0, "Hf": 0.01, "Ga": 0.05, "W": 0.0}, "lowest_empty_state_shares": {"O": 0.39, "Si": 0.0, "Hf": 0.04, "Ga": 0.03, "W": 0.54}, "threshold_shift_V": 1.002, "largest_force_left_eV_per_angstrom": 0.083, "dopants": {"Ga": {"effective_coordination_number": 3.87, "oxygen_bond_angstrom": 1.841, "share_of_its_oxygens_on_Si": 0.15, "share_of_its_oxygens_on_Hf": 0.65}, "W": {"effective_coordination_number": 4.28, "oxygen_bond_angstrom": 1.8, "share_of_its_oxygens_on_Si": 0.11, "share_of_its_oxygens_on_Hf": 0.44}}, "Si_O_Si_bridges": 44, "oxygens_on_one_Si": 8, "O_O_bonds": 0}, "structure_from_the_learned_potentials": {"cell_angstrom": [10.5, 10.5, 29.0], "elements": "O O O O O Si Si O Si Si Si O Si Si O O O Si O Si Si O O Si Si Si O O O O O Si O O O O O O O O Si O O O Si O O O O O O O O Si O O O Si Si O Si Si Si O Si O Si O O O O O Hf O O O Hf O Hf O O O O O O O Hf O O O Hf Hf O O O O Hf O O O O O O Hf Hf O Hf O Hf O O Hf O O Hf Hf O O Hf O Hf O Hf O Hf O Hf O O Hf O Hf O O Hf O O O O O O O Hf Hf O Ga O O W Ga O O Ga O O Ga Ga O O Ga O W O O O O O", "tags": "10101100000011110010110100110001001100111010000101011100101101001011011021122222121211221221222121211111111222211122211221121112221212122121121111111111111111111111111", "positions_angstrom": [[9.641, 7.346, 10.675], [6.463, 9.793, 5.203], [7.886, 5.753, 12.202], [7.145, 3.904, 5.584], [3.275, 1.172, 15.009], [9.275, 0.773, 8.944], [5.062, 9.721, 6.041], [4.737, 3.018, 6.127], [2.286, 0.317, 6.121], [1.471, 7.931, 7.39], [6.609, 5.971, 8.476], [3.157, 4.156, 7.857], [3.414, 6.365, 11.457], [9.352, 5.872, 11.406], [1.108, 8.065, 8.961], [5.449, 2.428, 16.3], [5.326, 6.929, 8.102], [5.747, 4.28, 6.319], [2.774, 6.09, 12.887], [3.699, 2.698, 7.317], [0.081, 8.574, 10.119], [4.896, 1.957, 11.084], [3.79, 0.089, 5.485], [0.386, 2.511, 19.222], [8.681, 3.822, 6.152], [6.807, 9.943, 8.471], [9.668, 9.853, 9.638], [3.362, 7.979, 11.09], [4.597, 8.189, 5.932], [6.177, 4.528, 7.87], [0.676, 4.201, 8.496], [3.708, 1.686, 9.965], [8.748, 3.639, 7.772], [8.982, 10.395, 5.264], [10.459, 5.63, 12.519], [6.894, 6.115, 10.004], [1.889, 9.407, 6.833], [8.011, 6.479, 7.756], [9.738, 2.155, 9.676], [7.632, 0.786, 8.871], [2.217, 4.241, 9.206], [4.516, 2.015, 8.536], [1.455, 9.315, 19.414], [9.978, 0.842, 7.48], [9.97, 1.032, 5.864], [5.452, 10.163, 7.58], [8.366, 7.775, 5.441], [2.525, 2.825, 10.024], [2.732, 6.909, 7.138], [1.061, 9.189, 11.227], [0.962, 0.732, 5.257], [2.646, 9.886, 12.993], [3.082, 0.203, 10.342], [2.658, 9.451, 11.415], [9.45, 2.54, 5.505], [2.49, 1.681, 6.994], [6.707, 7.946, 12.047], [7.912, 9.303, 5.782], [6.405, 9.332, 11.35], [6.426, 9.084, 9.765], [9.066, 6.73, 6.496], [6.554, 6.398, 11.54], [4.341, 6.862, 6.792], [4.889, 5.607, 5.887], [5.697, 0.955, 12.045], [9.337, 5.275, 5.814], [9.731, 3.685, 9.075], [7.165, 0.284, 11.685], [0.046, 7.358, 6.826], [2.694, 5.465, 10.216], [9.323, 4.715, 10.245], [7.828, 9.237, 7.416], [9.593, 9.416, 22.257], [3.836, 4.083, 18.071], [1.591, 2.43, 20.319], [0.205, 0.666, 21.977], [6.924, 7.666, 23.348], [5.773, 2.416, 23.787], [4.333, 2.414, 22.267], [2.965, 9.408, 23.729], [6.692, 9.12, 19.459], [0.52, 5.916, 23.793], [8.941, 4.698, 17.843], [5.773, 5.919, 23.787], [1.384, 7.855, 15.078], [9.278, 9.435, 20.086], [6.925, 4.167, 23.353], [2.963, 5.911, 23.741], [3.886, 9.464, 20.076], [0.206, 4.164, 21.98], [9.59, 2.416, 22.26], [2.743, 7.613, 19.648], [2.928, 0.664, 21.782], [5.453, 4.164, 21.971], [2.964, 2.406, 23.746], [3.798, 6.175, 16.013], [9.591, 5.916, 22.256], [9.435, 2.614, 19.933], [0.521, 2.413, 23.797], [8.132, 1.135, 15.089], [4.087, 2.487, 20.168], [6.751, 6.083, 19.473], [9.174, 7.318, 18.024], [4.637, 9.666, 17.671], [0.111, 5.827, 18.574], [1.602, 7.046, 17.896], [1.838, 10.086, 14.748], [5.454, 7.662, 21.962], [4.336, 5.912, 22.266], [2.93, 7.652, 21.781], [8.212, 2.42, 23.725], [7.98, 7.631, 19.681], [0.724, 1.101, 18.497], [4.032, 5.874, 20.027], [1.673, 7.661, 23.366], [1.671, 4.161, 23.373], [8.181, 4.166, 21.768], [0.663, 1.139, 14.755], [5.117, 5.774, 17.878], [8.18, 0.67, 21.768], [6.922, 0.667, 23.35], [1.494, 5.902, 20.068], [2.528, 0.567, 19.731], [8.212, 9.417, 23.718], [2.714, 4.21, 19.736], [5.662, 9.757, 16.035], [5.225, 2.447, 18.485], [2.928, 4.154, 21.789], [0.522, 9.414, 23.794], [4.338, 9.412, 22.259], [0.9, 3.884, 18.482], [1.673, 0.662, 23.368], [6.518, 6.343, 16.628], [0.209, 7.667, 21.972], [7.808, 4.23, 19.539], [5.773, 9.416, 23.78], [8.213, 5.92, 23.72], [6.341, 4.085, 18.147], [8.183, 7.664, 21.765], [3.654, 0.908, 18.129], [9.301, 5.849, 20.165], [5.451, 0.666, 21.965], [7.613, 0.41, 19.669], [7.463, 10.461, 16.403], [8.262, 8.713, 15.879], [9.638, 2.023, 14.719], [10.149, 9.254, 13.964], [5.77, 1.652, 13.508], [9.993, 8.307, 15.399], [10.399, 5.025, 14.219], [9.485, 6.437, 15.358], [5.004, 9.961, 11.964], [8.245, 6.061, 16.738], [8.731, 0.272, 18.015], [9.225, 3.696, 14.468], [10.376, 9.88, 18.495], [2.944, 5.38, 14.536], [4.046, 3.848, 14.26], [6.857, 2.35, 19.84], [2.639, 7.525, 16.434], [4.2, 7.692, 18.154], [4.603, 2.269, 14.782], [1.376, 4.858, 15.207], [3.02, 9.359, 16.39], [5.012, 5.94, 11.675], [6.214, 0.649, 18.087], [0.198, 9.426, 16.683]]}, "structure_after_r2SCAN": {"cell_angstrom": [10.5, 10.5, 29.0], "elements": "O O O O O Si Si O Si Si Si O Si Si O O O Si O Si Si O O Si Si Si O O O O O Si O O O O O O O O Si O O O Si O O O O O O O O Si O O O Si Si O Si Si Si O Si O Si O O O O O Hf O O O Hf O Hf O O O O O O O Hf O O O Hf Hf O O O O Hf O O O O O O Hf Hf O Hf O Hf O O Hf O O Hf Hf O O Hf O Hf O Hf O Hf O Hf O O Hf O Hf O O Hf O O O O O O O Hf Hf O Ga O O W Ga O O Ga O O Ga Ga O O Ga O W O O O O O", "tags": "10101100000011110010110100110001001100111010000101011100101101001011011021122222121211221221222121211111111222211122211221121112221212122121121111111111111111111111111", "positions_angstrom": [[9.606, 7.367, 10.632], [6.463, 9.793, 5.203], [7.878, 5.777, 12.187], [7.145, 3.904, 5.584], [3.222, 1.315, 14.885], [9.269, 0.784, 8.938], [5.062, 9.721, 6.041], [4.737, 3.018, 6.127], [2.286, 0.317, 6.121], [1.471, 7.931, 7.39], [6.609, 5.971, 8.476], [3.157, 4.156, 7.857], [3.404, 6.429, 11.394], [9.325, 5.896, 11.354], [1.107, 8.073, 8.958], [5.368, 2.602, 16.175], [5.326, 6.929, 8.102], [5.747, 4.28, 6.319], [2.714, 6.218, 12.812], [3.699, 2.698, 7.317], [0.068, 8.585, 10.098], [4.884, 1.979, 11.06], [3.79, 0.089, 5.485], [0.274, 2.69, 19.056], [8.681, 3.822, 6.152], [6.807, 9.943, 8.471], [9.668, 9.87, 9.633], [3.377, 8.038, 11.016], [4.597, 8.189, 5.932], [6.177, 4.528, 7.87], [0.676, 4.201, 8.496], [3.696, 1.708, 9.949], [8.748, 3.639, 7.772], [8.982, 10.395, 5.264], [10.454, 5.66, 12.449], [6.884, 6.127, 10.004], [1.889, 9.407, 6.833], [8.011, 6.479, 7.756], [9.736, 2.161, 9.681], [7.626, 0.793, 8.867], [2.216, 4.259, 9.194], [4.516, 2.015, 8.536], [1.347, 9.494, 19.242], [9.978, 0.842, 7.48], [9.97, 1.032, 5.864], [5.452, 10.163, 7.58], [8.366, 7.775, 5.441], [2.528, 2.857, 10.029], [2.732, 6.909, 7.138], [1.048, 9.178, 11.22], [0.962, 0.732, 5.257], [2.633, 9.951, 12.932], [3.059, 0.23, 10.307], [2.64, 9.482, 11.364], [9.45, 2.54, 5.505], [2.49, 1.681, 6.994], [6.715, 7.974, 12.054], [7.912, 9.303, 5.782], [6.41, 9.358, 11.351], [6.433, 9.089, 9.77], [9.066, 6.73, 6.496], [6.543, 6.431, 11.535], [4.341, 6.862, 6.792], [4.889, 5.607, 5.887], [5.706, 0.985, 12.005], [9.337, 5.275, 5.814], [9.73, 3.684, 9.066], [7.174, 0.313, 11.669], [0.046, 7.358, 6.826], [2.693, 5.505, 10.175], [9.293, 4.721, 10.219], [7.828, 9.237, 7.416], [9.456, 9.602, 22.087], [3.724, 4.255, 17.915], [1.461, 2.61, 20.168], [0.069, 0.852, 21.808], [6.788, 7.851, 23.178], [5.636, 2.602, 23.617], [4.197, 2.6, 22.098], [2.828, 9.593, 23.56], [6.59, 9.297, 19.233], [0.384, 6.102, 23.623], [8.829, 4.874, 17.691], [5.637, 6.105, 23.617], [1.306, 8.007, 14.934], [9.165, 9.623, 19.912], [6.788, 4.352, 23.183], [2.827, 6.096, 23.571], [3.769, 9.654, 19.919], [0.07, 4.35, 21.811], [9.453, 2.602, 22.09], [2.636, 7.795, 19.482], [2.791, 0.85, 21.612], [5.316, 4.35, 21.801], [2.828, 2.592, 23.576], [3.718, 6.327, 15.894], [9.455, 6.102, 22.086], [9.321, 2.783, 19.764], [0.384, 2.599, 23.627], [8.062, 1.239, 14.885], [3.954, 2.662, 20.006], [6.644, 6.277, 19.316], [9.078, 7.496, 17.855], [4.572, 9.838, 17.55], [0.007, 6.006, 18.407], [1.52, 7.21, 17.739], [1.785, 10.242, 14.645], [5.318, 7.848, 21.792], [4.199, 6.098, 22.097], [2.794, 7.838, 21.612], [8.075, 2.605, 23.555], [7.876, 7.809, 19.506], [0.627, 1.281, 18.332], [3.908, 6.046, 19.875], [1.536, 7.847, 23.196], [1.535, 4.347, 23.203], [8.044, 4.352, 21.598], [0.603, 1.283, 14.584], [5.005, 5.95, 17.702], [8.044, 0.856, 21.598], [6.785, 0.852, 23.181], [1.369, 6.088, 19.912], [2.421, 0.76, 19.558], [8.075, 9.602, 23.548], [2.593, 4.392, 19.567], [5.58, 9.892, 15.905], [5.122, 2.627, 18.338], [2.792, 4.339, 21.619], [0.385, 9.599, 23.624], [4.201, 9.598, 22.089], [0.781, 4.066, 18.327], [1.537, 0.848, 23.199], [6.428, 6.514, 16.479], [0.072, 7.852, 21.802], [7.69, 4.42, 19.372], [5.636, 9.602, 23.61], [8.076, 6.106, 23.55], [6.227, 4.272, 18.003], [8.046, 7.85, 21.595], [3.571, 1.083, 17.976], [9.19, 6.041, 20.0], [5.314, 0.852, 21.796], [7.52, 0.604, 19.48], [7.375, 10.613, 16.227], [8.19, 8.868, 15.72], [9.57, 2.142, 14.57], [10.044, 9.376, 13.774], [5.743, 1.72, 13.451], [9.916, 8.461, 15.227], [10.329, 5.134, 14.163], [9.416, 6.581, 15.213], [5.008, 9.995, 11.95], [8.152, 6.222, 16.562], [8.644, 0.452, 17.825], [9.137, 3.828, 14.468], [10.28, 10.054, 18.308], [2.862, 5.495, 14.442], [3.968, 3.979, 14.115], [6.747, 2.531, 19.686], [2.557, 7.686, 16.282], [4.13, 7.863, 18.03], [4.548, 2.41, 14.648], [1.309, 4.973, 15.152], [2.938, 9.511, 16.293], [4.993, 5.995, 11.662], [6.131, 0.843, 17.925], [0.126, 9.612, 16.497]]}, "run_times": ["melt and quench of 2 cells with the learned potential PET-MAD, 64 runs (167 atoms): 2,090 to 6,713 s each on 4 vCPUs (AMD EPYC, Intel Xeon).", "r²SCAN relaxation, 127 runs (167 atoms): 114 to 1,337 s each on 16 vCPUs (AMD EPYC, Intel Xeon).", "HSE06 single point, 4 runs (167 atoms): 432 to 1,443 s each on 16 vCPUs (AMD EPYC, Intel Xeon)."]}